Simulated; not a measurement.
{"formula": "Sr3Zn2Ga9", "space_group": "Immm", "property": "plasma frequency and Fermi velocity", "method": {"name": "r²SCAN", "program": "The DFT code and BoltzTraP2 26.3.1", "known_error": "In our tests on 28 metals, its plasma frequencies missed the measured ones by 13% in the median and were mostly too high, most of all in the magnets Fe and FeSn, at 1.7 and 2.6 times the measured."}, "notes": ["BoltzTraP2 interpolated the bands from 5940 irreducible k-points. The sums over the Fermi surface are at 300 K, without spin–orbit coupling. The plasma frequency is Drude's, unscreened. All electrons are taken to have one mean free path λ, which isn't calculated. Correlations that make electrons heavier are left out."], "values": {"plasma_frequency_eV": 4.42, "rms_fermi_velocity_1e5_m_per_s": 6.89, "resistivity_times_mean_free_path_1e-16_ohm_m2": 18.6, "lowest_plasma_frequency_eV": 3.88, "highest_plasma_frequency_eV": 4.73, "resistivity_times_mean_free_path_along_best_axis_1e-16_ohm_m2": 16.4, "resistivity_times_mean_free_path_along_worst_axis_1e-16_ohm_m2": 21.8}, "structure": {"cell": {"a": 4.435, "b": 9.931, "c": 13.15}, "sites": [["Sr", "2a", 0, 0, 0], ["Sr", "4i", 0, 0, 0.3112], ["Zn", "4h", 0, 0.2107, 0.5], ["Ga", "2d", 0.5, 0, 0.5], ["Ga", "8l", 0, 0.2751, 0.1462], ["Ga", "8l", 0, 0.367, 0.3403]], "relaxed_in": "r²SCAN", "starting_structure": "a calculated one from the Alexandria database"}, "ground_state": {"method": "r²SCAN", "program": "dft", "energy_above_hull_meV_per_atom": 85, "magnetic_order": "none"}, "notes_on_the_results": {"notes": ["The plasma frequency is 4.73 eV along c, 4.60 along a and 3.88 along b, with a root mean square of 4.42. On their own k-mesh, these sums have 0.33 states per eV and atom at the Fermi level.", "The resistivity times λ is 16.4 × 10⁻¹⁶ Ω m² along a, 18.2 along c and 21.8 along b, with a harmonic mean of 18.6."]}, "run_times": {"this_property": ["r²SCAN single point with band energies, 13 runs (14 atoms, 160 k-points): from 10 s (bands at 54 k-points) to 1.8 min (bands at 1,980 k-points) on 16 vCPUs, summing to 11 min.", "BoltzTraP2, band interpolation and Boltzmann transport, 5 runs (14 atoms, 6 bands): from 4 s (120 irreducible k-points) to 32 s (2,236 irreducible k-points) on 4 vCPUs (AMD EPYC), summing to 58 s.", "BoltzTraP2, band interpolation and Boltzmann transport (14 atoms, 6 bands, 5,940 irreducible k-points): 2.0 min on 32 vCPUs (AMD EPYC).", "Together these used 4.1 vCPU-hours."]}}